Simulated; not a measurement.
{"formula": "SrCaLa2Ir", "space_group": "P4/mmm", "property": "orbital make-up of the electronic states", "method": {"name": "r²SCAN, with Löwdin's projections of the states", "program": "our DFT code", "known_error": "In our tests on 61 crystals, our DFT code and VASP agreed within 0.05 eV on a centre and 1 point on a share nine times in ten, but another choice of orbitals often changes a share by 10 to 60% of itself, and typically moves a centre by 0.1 eV, or by 0.3 for an early metal's d and 0.7 for a metal's p."}, "notes": ["Our DFT code projects the states on free atoms' orbitals, made orthogonal by Löwdin's method, and our own script averages over energy, so counts and shares are approximate.", "A shell's centre is the mean energy of the middle 80% of its filled states, over all its element's atoms, and its marks are the means around their 10% and 90% points. Its count includes its share of the bonds, so a formally empty shell has one too.", "Energies are from the Fermi level, and states are counted down to −12 eV, or −17 for La 5d. A shell may have gaps between its marks, so its centre is a mean and needn't be a level. Weight in a distant band can pull a mark far out, and the centre too.", "Densities of states are of both spins, and are converged to about 5%, except beside narrow peaks and in dips. Those at the Fermi level are averaged over about 0.1 eV, so beside a steep edge they take in its tail.", "The rest of the states lies in shells that aren't named, such as most elements' outer s, or in no orbital, as between the atoms. Most metals' empty p shells aren't projected on, so their neighbours' counts and shares take in part of that weight.", "The empty d shells of Sr and Ca are projected on for the shares, and not for the counts.", "The d shells of Sr, Ca and La are wide enough to take in part of the neighbours' states, so their weight in the filled states and at the Fermi level can be too high.", "The f shell of La is empty in the free atom, so its count is mixed in from other states, and its weight in the filled states and at the Fermi level depends much on the projection.", "These states are calculated without spin–orbit coupling, which would split Ir 5d."], "structure": {"cell": {"a": 5.649, "c": 5.954}, "sites": [["Sr", "1a", 0, 0, 0], ["Ca", "1c", 0.5, 0.5, 0], ["La", "2e", 0, 0.5, 0.5], ["Ir", "1d", 0.5, 0.5, 0.5]], "relaxed_in": "r²SCAN", "starting_structure": "a calculated one from the Alexandria database"}, "values": {"filled_shells": {"La 5d": {"electrons_per_atom": 2.3, "centre_eV": -1.68, "lower_mark_eV": -3.5, "upper_mark_eV": -0.3}, "La 4f": {"electrons_per_atom": 0.2, "centre_eV": -1.97, "lower_mark_eV": -3.1, "upper_mark_eV": -0.3}, "Ir 5d": {"electrons_per_atom": 8.1, "centre_eV": -2.78, "lower_mark_eV": -3.3, "upper_mark_eV": -1.9}}, "states_at_the_fermi_level_per_eV_per_atom": 0.63, "mean_states_per_eV_per_atom_in_ranges_from_the_fermi_level": {"−1.5 to 0 eV": 0.69, "−0.3 to 0 eV": 0.66, "0 to 0.3 eV": 0.88, "0 to 1.5 eV": 1.38}, "shares_at_the_fermi_level_percent": {"La 5d": 46, "Sr 4d": 20, "Ca 3d": 9, "Ir 5d": 4, "La 4f": 4, "the rest": 16}, "states_at_the_fermi_level_per_eV_per_atom_of_its_element": {"Sr 4d": 0.64, "Ca 3d": 0.28, "La 5d": 0.72, "La 4f": 0.066, "Ir 5d": 0.14}}, "ground_state": {"method": "r²SCAN", "program": "our DFT code", "energy_above_hull_meV_per_atom": 40, "magnetic_order": "none"}, "notes_on_the_results": {"notes": ["Within 1.5 eV of the Fermi level the density of states, per eV and atom and averaged over about 0.1 eV, is highest (1.96) at +1.35 eV. Within 1.5 eV of the Fermi level it is lowest (0.32) at −1.40 eV."]}, "run_times": {"this_property": ["Our DFT code, r²SCAN single point with density of states, 2 runs (5 atoms, 294 k-points, 1,584-point k-mesh for the density of states): 30 to 32 s each on 4 vCPUs (AMD EPYC).", "Of these, the runs added for the analysis of the shells (methods run: r²SCAN) used 2.1 vCPU-minutes.", "Of these, the runs added for the analysis of the Fermi level (methods run: r²SCAN) used 2.0 vCPU-minutes.", "A calculation may also rest on runs that weren't added for it."]}}